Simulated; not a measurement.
{"formula": "MnAl2Se2S2", "space_group": "C2", "property": "piezoelectric response", "method": {"name": "r²SCAN, from the Berry phases and stresses of strained cells, the Born charges and the vibrations at Γ, at 0 K, with those charges from Berry phases, and with the electronic permittivity in HSE06, in its magnetic order and averaged over that order's domains", "program": "dft", "known_error": "In our tests of r²SCAN on three crystals like wurtzite, d₃₃ was 2 to 20% from the measured one, and a soft crystal's coefficients, or those whose electrons' and atoms' parts largely cancel, can be much further off; none of those tests was on a magnet."}, "notes": ["Perturbation theory here doesn't take r²SCAN with spin, so the electronic permittivity, on which k² and g rest in part, is HSE06's. In our tests HSE06's electronic permittivity was 5% below the measured one in MnO, and 7 to 25% below PBEsol+U's in four oxides.", "The coefficients are the independent ones of one structural domain, in Voigt's notation, with x along a and y in the plane of a and b. e is for a held strain, and d for a free crystal. Both change sign in the inverted crystal.", "The remaining notes are on the crystal's structure and ground state.", "r²SCAN can choose the wrong magnetic order, or give one to a crystal that really has none."], "caution": "Some of these results are doubtful; see the notes after them.", "structure": {"cell": {"a": 7.838, "b": 10.487, "c": 5.538, "beta": 133.85}, "sites": [["Mn", "2a", 0, 0, 0], ["Al", "2a", 0, 0.5057, 0], ["Al", "2b", 0, 0.2635, 0.5], ["Se", "4c", 0.2343, 0.6416, 0.4818], ["S", "4c", 0.2249, 0.3796, 0.9786]], "relaxed_in": "r²SCAN", "starting_structure": "a calculated one from the Open Quantum Materials Database"}, "values": {"largest_longitudinal_e_C_per_m2": 0.17, "largest_longitudinal_d_pC_per_N": 2.8, "largest_shear_d_pC_per_N": 7.3, "size_of_hydrostatic_d_pC_per_N": 0.1, "largest_longitudinal_g_mV_m_per_N": 42.6, "largest_thickness_coupling_k2_percent": 0.5, "largest_shear_thickness_coupling_k2_percent": 1.1, "largest_clamped_film_e31f_C_per_m2": 0.25, "largest_harvesting_figure_GPa": 0.95, "e_C_per_m2": {"e14": -0.01, "e16": -0.12, "e21": -0.23, "e22": 0.03, "e23": 0.15, "e25": -0.04, "e34": 0.11, "e36": -0.01}, "d_pC_per_N": {"d14": -0.4, "d16": -3.4, "d21": -4.2, "d22": 1.6, "d23": 2.4, "d25": -3.2, "d34": 3.1, "d36": -0.4}, "elastic_constants_GPa": {"C11": 80.6, "C12": 36.9, "C13": 15.5, "C22": 61.4, "C23": 34.5, "C33": 67.8, "C44": 34.1, "C55": 16.2, "C66": 33.8, "C15": -2.5, "C25": -0.3, "C35": 2.1, "C46": -0.3}}, "ground_state": {"method": "r²SCAN", "program": "dft", "energy_above_hull_meV_per_atom": 5, "magnetic_order": "antiferromagnetic"}, "notes_on_the_results": {"notes": ["The longitudinal e is largest in size along (x, y, z) = (0.83, 0.56, 0.06), at −0.17 C/m². Of that, +0.57 comes from the electrons with the atoms held, and −0.74 from the atoms' shifts.", "A plate's most nearly longitudinal thickness vibration has a coupling k² of up to 0.5%, with the plate's normal along (x, y, z) = (0.83, 0.56, 0.09). Along it, the static permittivity with the cell held is 7.3, and the stiffness against stretching is 88 GPa. A shear thickness vibration's k² is up to 1.1%, with the normal along (x, y, z) = (−0.56, 0.70, 0.44). Its motion is along (x, y, z) = (0.65, 0.15, 0.74), with an e of 0.15 C/m² in size and a stiffness at zero field of 30.7 GPa. The static permittivity along that normal is 7.4.", "In a film that its substrate holds in the plane, the transverse coefficient e₃₁,f, which is the charge on its faces for a stretch in the plane, is up to 0.25 C/m² in size, with the film's normal along b. With that normal, e₃₁,f is −0.25 C/m² for a stretch along (x, y, z) = (1.00, 0.00, 0.10), against +0.13 for one across that. Of the −0.25, +0.48 comes from the electrons with the atoms held, and −0.73 from the atoms' shifts. The harvesting figure e₃₁,f²/ε is up to 0.95 GPa, with the normal along b, where the film's relative permittivity is 7.6.", "In size, the largest longitudinal d is 2.8 pC/N, along (x, y, z) = (0.84, 0.53, 0.12). The largest voltage coefficient g of a plate with electrodes on its faces, which is d over the free crystal's permittivity, both along its normal, is 42.6 mV m/N, along (x, y, z) = (0.85, 0.52, 0.12). The largest shear coefficient of any cut is 7.3 pC/N in size, with the field along b, and the shear in the plane normal to the field. The hydrostatic coefficient, which is the polarisation that an equal pressure on all sides gives, is 0.1 pC/N in size. For a field along the polar axis, in whichever sense gives the larger result, the least of the three principal strain coefficients is −2.8 pC/N.", "The electrons' and the atoms' parts largely cancel, so e and the figures that follow from it are rough.", "For comparison, the crystal was relaxed again and calculated wholly in PBEsol, with a U of 3.9 eV on Mn. Its volume there is 1.5% smaller. Its gap on the k-mesh is then 2.64 eV. That gives a largest longitudinal e of 0.22 C/m² and d of 3.7 pC/N. That relaxation, and any run in PBEsol with phonons or Berry phases, count in this record's times, but not in its values.", "The remaining notes are on the crystal's structure and ground state.", "Without a U, the gap in r²SCAN of a compound with moments on an open d shell can be several times too narrow."]}, "run_times": {"this_property": ["r²SCAN finite-difference Γ-point phonons with their ground state (14 atoms, 60 k-points, spin-polarised): 7.5 min on 16 vCPUs (AMD EPYC).", "r²SCAN single point with Berry-phase polarisation, 56 runs (14 atoms, spin-polarised): from 12 s (60 k-points) to 37 s (90 k-points) on 16 vCPUs (AMD EPYC), summing to 21 min.", "HSE06 single point (14 atoms, 18 k-points, spin-polarised): 29 s on 16 vCPUs (AMD EPYC).", "HSE06 DFPT permittivity and Born charges with their ground state (14 atoms, 18 k-points, further k-points of its own for the field's response, spin-polarised): 4.9 min on 32 vCPUs (AMD EPYC).", "PBEsol+U single point (14 atoms, 32 k-points, spin-polarised): 18 s on 4 vCPUs (AMD EPYC).", "PBEsol+U single point (14 atoms, 140 k-points, spin-polarised): 20 s on 16 vCPUs (AMD EPYC).", "PBEsol+U relaxation (14 atoms, 32 k-points, spin-polarised, 6 steps): 18 s on 16 vCPUs (AMD EPYC).", "PBEsol+U single point with band energies, 2 runs (14 atoms, 140 k-points, spin-polarised): 22 s (bands at 44 k-points) and 26 s (bands at 131 k-points) on 16 vCPUs (AMD EPYC).", "PBEsol+U DFPT Γ-point phonons, permittivity and Born charges with their ground state (14 atoms, 60 k-points, further k-points of its own for the field's response, spin-polarised): 83 s on 16 vCPUs (AMD EPYC).", "PBEsol+U single point with Berry-phase polarisation, 13 runs (14 atoms, 60 k-points, spin-polarised): 7 to 11 s each on 16 vCPUs (AMD EPYC), summing to 2.2 min.", "Together these used 12 vCPU-hours."]}}